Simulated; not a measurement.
{"formula": "Tl2CdSiSe4", "space_group": "I-42m", "property": "orbital make-up of the electronic states", "method": {"name": "r²SCAN+rVV10, with Löwdin's projections of the states", "program": "our DFT code", "known_error": "In our tests on 61 crystals, our DFT code and VASP agreed within 0.05 eV on a centre and 1 point on a share nine times in ten, but another choice of orbitals often changes a share by 10 to 60% of itself, and typically moves a centre by 0.1 eV, or by 0.3 for an early metal's d and 0.7 for a metal's p."}, "notes": ["Our DFT code projects the states on free atoms' orbitals, made orthogonal by Löwdin's method, and our own script averages over energy, so counts and shares are approximate.", "A shell's centre is the mean energy of the middle 80% of its filled states, over all its element's atoms, and its marks are the means around their 10% and 90% points. Its count includes its share of the bonds, so a formally empty shell has one too.", "In our tests against measurement (in arXiv:1505.05245 and arXiv:2007.11150), r²SCAN put the d states of Zn and Cd 1.6 to 3.2 eV too high.", "Energies are from the valence-band top, and states are counted down to −17 eV. A shell may have gaps between its marks, so its centre is a mean and needn't be a level. Weight in a distant band can pull a mark far out, and the centre too.", "The shares of the highest filled and the lowest empty state are means over any states that are degenerate with them. Those within 0.3 eV can differ, since a flatter band nearby can outweigh that state.", "The rest of the states lies in shells that aren't named, such as most elements' outer s, or in no orbital, as between the atoms. Most metals' empty p shells aren't projected on, so their neighbours' counts and shares take in part of that weight.", "These states are calculated without spin–orbit coupling, which would split Se 4p and Tl 6p.", "The remaining notes are on the crystal's structure and ground state.", "Without spin–orbit coupling, a narrow gap in r²SCAN+rVV10 of a compound of Sb, Te, Hg or Tl can be too wide as well as too narrow.", "With spin–orbit coupling a gap in r²SCAN+rVV10 is usually too narrow, so it needn't be nearer the real one than the gap without."], "values": {"filled_shells": {"Tl 6s": {"electrons_per_atom": 1.8, "centre_eV": -4.49, "lower_mark_eV": -6.4, "upper_mark_eV": -0.9}, "Tl 6p": {"electrons_per_atom": 1.1, "centre_eV": null, "lower_mark_eV": null, "upper_mark_eV": -1.3}, "Cd 4d": {"electrons_per_atom": 10.0, "centre_eV": -8.32, "lower_mark_eV": -8.4, "upper_mark_eV": -8.1}, "Si 3p": {"electrons_per_atom": 2.3, "centre_eV": null, "lower_mark_eV": null, "upper_mark_eV": -2.8}, "Se 4p": {"electrons_per_atom": 4.6, "centre_eV": -2.31, "lower_mark_eV": -5.5, "upper_mark_eV": -0.7}}, "shares_within_0.3_eV_of_the_valence_band_top_percent": {"Se 4p": 72, "Tl 6s": 25, "Tl 6p": 1, "the rest": 2}, "shares_within_0.3_eV_of_the_conduction_band_bottom_percent": {"Tl 6p": 73, "Se 4p": 9, "Si 3p": 3, "Tl 6s": 1, "the rest": 14}, "shares_of_the_highest_filled_state_percent": {"Se 4p": 70, "Tl 6s": 27, "the rest": 3}, "shares_of_the_lowest_empty_state_percent": {"Tl 6p": 78, "Se 4p": 4, "Si 3p": 3, "the rest": 14}}, "structure": {"cell": {"a": 7.991, "c": 6.676}, "sites": [["Tl", "4c", 0, 0.5, 0], ["Cd", "2a", 0, 0, 0], ["Si", "2b", 0, 0, 0.5], ["Se", "8i", 0.1622, 0.1622, 0.2918]], "relaxed_in": "r²SCAN+rVV10", "starting_structure": "a calculated one, made by putting other elements into a structure from the Materials Project or the Crystallography Open Database and relaxing it with the learned potential PET-OMat"}, "ground_state": {"method": "r²SCAN+rVV10", "program": "our DFT code", "energy_above_hull_meV_per_atom": 0, "magnetic_order": "none"}, "notes_on_the_results": {"notes": ["Part of Tl 6p lies far down, among the s bands, which pull its lower mark down to −13.1 eV, and can pull its centre too, which comes out at −4.45 eV, so neither is given as a value.", "Part of Si 3p lies far down, among the s bands, which pull its lower mark down to −12.9 eV, and can pull its centre too, which comes out at −6.02 eV, so neither is given as a value."]}, "run_times": {"this_property": ["Our DFT code, r²SCAN+rVV10 single point with density of states (8 atoms, 5×5×5 k-mesh, 11×11×11 k-mesh for the density of states): 28 s on 16 vCPUs (Intel Xeon)."]}}